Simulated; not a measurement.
{"formula": "Rb2TcBr5Cl", "space_group": "I4mm", "property": "magnetic ordering temperature, exchange couplings and magnons", "method": {"name": "r²SCAN+rVV10 fit to collinear orders' energies, with a classical Monte Carlo", "program": "The DFT code and UppASD 6.0.2", "known_error": "On insulators in our tests, it came within a quarter of the measured ordering temperature for 8 of 17, and was mostly too high."}, "notes": ["The couplings are from the energies of collinear orders, with the relaxed crystal held. 10 runs were made, in cells of up to 36 atoms. The k-meshes have 12 to 36 points.", "The Curie–Weiss temperature is much rougher than an ordering temperature, and can have the wrong sign where couplings compete.", "A coupling's neighbours are the number of such pairs that an atom of its first site has, on average.", "With the same couplings, quantum spins S would have mean-field and Curie–Weiss temperatures (S + 1)/S times as large as these classical ones.", "The remaining notes are on the crystal's structure and ground state.", "Without a U, the gap in r²SCAN+rVV10 of a compound with moments on an open d shell can be several times too narrow.", "r²SCAN+rVV10 can choose the wrong magnetic order, or give one to a crystal that really has none."], "caution": "Some of these results are doubtful; see the notes after them.", "structure": {"cell": {"a": 7.319, "c": 10.292}, "sites": [["Rb", "4b", 0, 0.5, 0], ["Tc", "2a", 0, 0, 0.2486], ["Br", "2a", 0, 0, 0.4925], ["Br", "8c", 0.2434, 0.2434, 0.25], ["Cl", "2a", 0, 0, 0.0186]], "relaxed_in": "r²SCAN+rVV10", "starting_structure": "a calculated one from the Alexandria database"}, "values": {"neel_temperature_K": 11, "mean_field_temperature_K": 27, "curie_weiss_temperature_K": -70, "model_keeps_the_order": true, "magnon_bandwidth_meV": 8.4, "fastest_magnon_speed_km_per_s": 6.6, "mean_spins_with_what_they_induce_μB": {"Tc": 3.0}, "chief_couplings": [{"pair": "Tc–Tc", "distance_Å": 7.3, "neighbours": 8, "spins": "half opposed", "J_meV": -1.37}, {"pair": "Tc–Tc", "distance_Å": 7.32, "neighbours": 4, "spins": "opposed", "J_meV": -1.77}]}, "ground_state": {"method": "r²SCAN+rVV10", "program": "dft", "energy_above_hull_meV_per_atom": 3, "magnetic_order": "antiferromagnetic"}, "notes_on_the_results": {"notes": ["They are fitted to E = −Σ J e·e over pairs of unit vectors, so a positive J favours parallel spins. There are 2 couplings, out to 7.3 Å, which take in those of longer bonds. The fit misses the energies by 0.04 meV per spin, where those energies span 13 meV per spin.", "All of one atom's couplings add up to: Tc +7.07 meV. In such a sum each counts as positive where it favours this order. In the model, parallel spins lie 13 meV per spin above this order, with the structure held.", "In the model this order is stable against every small turn, so no spiral, canting or other order lies lower.", "In one direction its order has next to no stiffness, since its layers or chains are hardly coupled or since couplings cancel, and a lone layer or chain of such spins never quite orders. So the Monte Carlo's figure is only an estimate: the temperature at which the order spreads across the finite sample that was simulated, or across one of its layers. Whether and where the real crystal orders would depend on its anisotropy and on quantum fluctuations, which are left out. Couplings that oppose this order cancel 44% of those that favour it. The Monte Carlo's figure is sensitive to errors in that share.", "The magnons are from linear spin-wave theory without anisotropy. The long waves' speed in the slowest direction couldn't be settled."]}, "run_times": {"this_property": ["r²SCAN+rVV10 single point, 8 runs (spin-polarised): from 20 s (18 atoms, 32 k-points) to 80 s (36 atoms, 12 k-points) on 16 vCPUs (Intel Xeon), summing to 5.0 min.", "r²SCAN+rVV10 single point, 2 runs (18 atoms, 36 k-points, spin-polarised): 64 s each on 4 vCPUs (Intel Xeon).", "UppASD, classical Heisenberg Monte Carlo temperature scan with the model's ground state and spin waves (2 spins and 12 couplings per cell, supercells of some thousands of spins): 20 s on 16 vCPUs (AMD EPYC).", "Together these used 94 vCPU-minutes."]}}